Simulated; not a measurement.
{"formula": "C8H7N3OS", "space_group": "P2_1/c", "property": "orbital make-up of the electronic states", "method": {"name": "r²SCAN+rVV10, with Löwdin's projections of the states", "program": "our DFT code", "known_error": "In our tests on 61 crystals, our DFT code and VASP agreed within 0.05 eV on a centre and 1 point on a share nine times in ten, but another choice of orbitals often changes a share by 10 to 60% of itself, and typically moves a centre by 0.1 eV, or by 0.3 for an early metal's d and 0.7 for a metal's p."}, "notes": ["Our DFT code projects the states on free atoms' orbitals, made orthogonal by Löwdin's method, and our own script averages over energy, so counts and shares are approximate.", "A shell's centre is the mean energy of the middle 80% of its filled states, over all its element's atoms, and its marks are the means around their 10% and 90% points. Its count includes its share of the bonds, so a formally empty shell has one too.", "What a shell has below the lowest energy that is counted, as in the 2s bands of N, O and F, is left out, so its count can be short.", "Energies are from the valence-band top, and states are counted down to −12 eV. A shell may have gaps between its marks, so its centre is a mean and needn't be a level. Weight in a distant band can pull a mark far out, and the centre too.", "The shares of the highest filled and the lowest empty state are means over any states that are degenerate with them. Those within 0.3 eV can differ, since a flatter band nearby can outweigh that state.", "The rest of the states lies in shells that aren't named, such as most elements' outer s, or in no orbital, as between the atoms.", "The remaining notes are on the crystal's structure and ground state.", "In a crystal of molecules, the gap in r²SCAN+rVV10 was typically 35 to 45% narrower than by G₀W₀ in our tests."], "structure": {"cell": {"a": 9.77, "b": 4.118, "c": 19.917, "beta": 100.25}, "sites": [["C", "4e", 0.0009, 0.1014, 0.1753], ["C", "4e", 0.0558, 0.1155, 0.8736], ["C", "4e", 0.1349, 0.6192, 0.575], ["C", "4e", 0.1367, 0.2234, 0.1763], ["C", "4e", 0.2056, 0.7253, 0.5231], ["C", "4e", 0.3366, 0.6148, 0.5226], ["C", "4e", 0.3422, 0.1869, 0.1201], ["C", "4e", 0.3994, 0.5636, 0.8437], ["H", "4e", 0.0542, 0.68, 0.285], ["H", "4e", 0.1596, 0.2113, 0.8736], ["H", "4e", 0.1501, 0.6081, 0.9857], ["H", "4e", 0.3336, 0.0807, 0.3047], ["H", "4e", 0.3578, 0.6914, 0.3445], ["H", "4e", 0.3948, 0.6849, 0.4833], ["H", "4e", 0.407, 0.0514, 0.3935], ["O", "4e", 0.198, 0.0787, 0.7172], ["N", "4e", 0.008, 0.725, 0.5765], ["N", "4e", 0.2053, 0.0983, 0.1235], ["N", "4e", 0.4047, 0.0869, 0.0711], ["S", "4e", 0.4343, 0.0633, 0.6835]], "relaxed_in": "r²SCAN+rVV10", "starting_structure": "a measured one from the Crystallography Open Database"}, "values": {"filled_shells": {"C 2p": {"electrons_per_atom": 2.5, "centre_eV": -5.65, "lower_mark_eV": -9.1, "upper_mark_eV": -1.9}, "H 1s": {"electrons_per_atom": 0.6, "centre_eV": -5.9, "lower_mark_eV": -9.1, "upper_mark_eV": -3.5}, "O 2p": {"electrons_per_atom": 4.6, "centre_eV": -3.78, "lower_mark_eV": -7.1, "upper_mark_eV": -1.1}, "N 2p": {"electrons_per_atom": 3.2, "centre_eV": -4.57, "lower_mark_eV": -9.7, "upper_mark_eV": -1.3}, "S 3p": {"electrons_per_atom": 3.7, "centre_eV": -3.2, "lower_mark_eV": -6.8, "upper_mark_eV": -0.6}}, "shares_within_0.3_eV_of_the_valence_band_top_percent": {"C 2p": 42, "N 2p": 30, "S 3p": 17, "O 2p": 9, "H 1s": 1, "the rest": 2}, "shares_within_0.3_eV_of_the_conduction_band_bottom_percent": {"C 2p": 75, "N 2p": 18, "O 2p": 2, "S 3p": 1, "the rest": 4}, "shares_of_the_highest_filled_state_percent": {"C 2p": 43, "N 2p": 34, "S 3p": 15, "O 2p": 6, "H 1s": 1, "the rest": 1}, "shares_of_the_lowest_empty_state_percent": {"C 2p": 75, "N 2p": 18, "O 2p": 2, "the rest": 5}}, "ground_state": {"method": "r²SCAN+rVV10", "program": "our DFT code", "energy_above_hull_meV_per_atom": 241, "magnetic_order": "none"}, "run_times": {"this_property": ["Our DFT code, r²SCAN+rVV10 single point with density of states (80 atoms, 54 k-points, 252-point k-mesh for the density of states): 4.9 min on 16 vCPUs (Intel Xeon)."]}}